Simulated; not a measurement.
{"formula": "MgHgTe2", "space_group": "I-42d", "property": "doping limits", "method": {"name": "r²SCAN+rVV10 supercells of the charged native defects, at one k-point, corrected for their size, and set against HSE06's band edges", "program": "VASP 6.6.1, with our DFT code for the band edges and the permittivity, and pydefect 0.10.1 for the correction", "known_error": "Where two crystals' limits differed by 0.75 eV or more, the one with the lower value had reached the higher measured carrier density in 26 of 26 p-type pairs, mostly against three oxides, and 36 of 47 n-type ones, and in wide gaps the limits can be too hopeful by 0.7 eV or more."}, "notes": ["The limits are from vacancies of Mg, Hg and Te; interstitial Mg, Hg and Te; the antisites Te on Mg, Te on Hg, Mg on Te and Hg on Te. Net charges are in brackets, with any spin. With its electrons paired, each is taken at its usual charges, or, if it has none, at growing charges of both signs, up to one that is too great for it, and beyond 4 only as far as its ions' full charges lead. Unpaired electrons are tried where one of those states has a level for them. A listed state needn't be the defect's stable one anywhere in the gap, and at a high charge may include carriers that the host traps beside it. The supercell has 48 atoms, and its images lie 12.1 Å apart. There, at one mean-value k-point, away from Γ, VASP relaxed 44 defect structures with PBEsol, and then, with r²SCAN+rVV10, each defect's best at each charge that it held. A relaxation stops, often at its first step in the second functional, once it is predicted to gain under 4 meV more in the first or 8 meV in the second, and that gain is counted. One that runs out of steps may have up to 50 meV left. The size correction (after Kumagai and Oba) uses a static permittivity of 12.3 to 13.8 by axis.", "A limit is the Fermi level at which the first of these native defects costs nothing, and says nothing of whether a dopant dissolves or is shallow.", "The remaining notes are on the crystal's structure and ground state.", "The gap in r²SCAN+rVV10 is typically 20 to 30% too narrow, by our tests.", "With spin–orbit coupling a gap in r²SCAN+rVV10 is usually too narrow, so it needn't be nearer the real one than the gap without."], "caution": "Some of these results are doubtful; see the notes after them.", "values": {"host_band_gap_eV": 1.63, "p_type_limit_above_valence_band_eV": 0.14, "n_type_limit_below_conduction_band_eV": 0.15, "growth_for_these_limits": "the best for each doping"}, "structure": {"cell": {"a": 6.464, "c": 13.029}, "sites": [["Mg", "4a", 0, 0, 0], ["Hg", "4b", 0, 0, 0.5], ["Te", "8d", 0.2431, 0.25, 0.125]], "relaxed_in": "r²SCAN+rVV10", "starting_structure": "a calculated one from the Alexandria database"}, "ground_state": {"method": "r²SCAN+rVV10", "program": "our DFT code", "energy_above_hull_meV_per_atom": 15, "magnetic_order": "none"}, "notes_on_the_results": {"notes": ["Aligned by the mean electrostatic potential, HSE06's valence-band top lies 0.24 eV below r²SCAN+rVV10's, and its conduction-band bottom 0.14 eV above r²SCAN+rVV10's, whose gap is 1.25 eV with the supercell's settings. These values leave out spin–orbit coupling, which narrows the ground state's gap by 0.24 eV. The chemical potentials are bounded by the crystal's competing phases, calculated in our DFT code with r²SCAN+rVV10 at 0 K. Any lower form of its own formula is ignored. These energies put the crystal 15 meV per atom above its competing phases of other formulas, which is within the functional's error, so it is taken as level with them, which narrows the chemical potentials' range or fixes them.", "p-type limit: 0.14 eV, counted from the valence-band top into the gap. With the Fermi level there, interstitial Mg (2+) costs nothing. By HSE06's edges that is too near the edge to tell whether p-type doping is hindered. This is with chemical potentials, counted from the elements at 0 K, of −1.97 eV for Mg, −0.23 eV for Hg and −0.09 eV for Te, in equilibrium with solid HgTe from the Materials Project, solid MgTe from the Materials Project and solid MgTe₂ from the Materials Project.", "In that growth, with the Fermi level at the valence-band top, the formation energies, in the order in which the donors would pin it, are −0.28 eV for interstitial Mg (2+), 0.01 eV for interstitial Hg (2+), 0.49 eV for Te on Mg (2+), 0.62 eV for Hg on Te (2+), 0.69 eV for the Te vacancy (2+), 0.71 eV for Te on Hg (2+), 1.60 eV for Mg on Te (4+), 0.91 eV for Te on Mg (+, spin 1/2), 1.87 eV for Mg on Te (2+), 0.97 eV for interstitial Hg (+, spin 1/2), 1.00 eV for Te on Hg (+, spin 1/2), 1.78 eV for Hg on Te (+, spin 1/2) and 2.72 eV for Mg on Te (+, spin 1/2). Interstitial Mg (2+) has 4 Te at 2.80 Å, 3 Mg at 3.38 Å and 2 Hg at 3.38 Å.", "n-type limit: 0.15 eV, counted from the conduction-band bottom into the gap. With the Fermi level there, the Mg vacancy (2−) costs nothing. By HSE06's edges that is too near the edge to tell whether n-type doping is hindered. This is with chemical potentials, counted from the elements at 0 K, of −1.74 eV for Mg, 0.00 eV for Hg and −0.32 eV for Te, in equilibrium with elemental Hg, solid HgTe from the Materials Project and solid MgTe from the Materials Project.", "In that growth, with the Fermi level at the conduction-band bottom, the formation energies, in the order in which the acceptors would pin it, are −0.30 eV for the Mg vacancy (2−), −0.08 eV for the Hg vacancy (2−), 0.87 eV for the Te vacancy (2−), 1.33 eV for Hg on Te (2−), 1.00 eV for the Mg vacancy (−, spin 1/2), 1.26 eV for the Hg vacancy (−, spin 1/2), 2.53 eV for interstitial Te (2−), 3.20 eV for Mg on Te (2−), 1.68 eV for the Te vacancy (−, spin 1/2), 1.81 eV for Hg on Te (−, spin 1/2), 2.36 eV for interstitial Te (−, spin 1/2) and 2.94 eV for Mg on Te (−, spin 1/2). Where a defect costs more at a greater charge, by these energies it never takes that charge with the Fermi level in the gap. For a lower form of interstitial Te (2−), Mg on Te (4−) and Hg on Te (4−) there is only a rough estimate from PBEsol, by which each would pin the Fermi level later. Around the Mg vacancy (2−), its 4 nearest Te (at first 2.78 Å away) move about 0.3 Å inwards.", "Te on Mg (4+), Te on Mg (3+), Te on Hg (4+), Te on Hg (3+), Hg on Te (4+) and Hg on Te (3+) are left out, since each doesn't hold that charge here, and takes electrons from the valence band or from distant atoms. Whether a defect holds a charge was tested only in PBEsol or r²SCAN, so a state that is left out might be held with the Fermi level between r²SCAN's band edge and HSE06's. The p-type limit lies beyond r²SCAN's own band edge, so such a state could pin the Fermi level sooner. A hole or an electron in a wide orbital that is made of a band's own states is taken to move with that band's edge from r²SCAN to HSE06. The formation energies above include that change, which is 0.24 eV for the Mg vacancy (−, spin 1/2) and 0.24 eV for the Hg vacancy (−, spin 1/2).", "Another form of this crystal is 3 meV per atom lower, so this one may be unstable to a distortion that this supercell can't hold."]}, "run_times": {"this_property": ["Our DFT code, r²SCAN single point, 2 runs (8 atoms): 9 s (32 k-points) and 13 s (147 k-points) on 4 vCPUs (AMD EPYC).", "Our DFT code, r²SCAN single point with band energies, 3 runs (8 atoms): from 9 s (32 k-points, bands at 3 k-points) to 14 s (75 k-points, bands at 4 k-points) on 4 vCPUs (AMD EPYC), summing to 36 s.", "Our DFT code, HSE06 single point (8 atoms, 75 k-points): 50 s on 16 vCPUs (AMD EPYC).", "Our DFT code, r²SCAN DFPT Γ-point phonons, permittivity and Born charges with their ground state (8 atoms, 75 k-points, further k-points of its own for the field's response): 32 s on 16 vCPUs (AMD EPYC).", "pydefect, finite-size charge corrections, 69 runs: 2 to 3 s each on 4 vCPUs (AMD EPYC), summing to 2.5 min.", "Its runs, timed or not, include those on the perfect crystal, and any on an element, but not those behind its hull of competing phases."]}}